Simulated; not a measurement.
{"formula": "K2S2", "space_group": "P-62m", "property": "infrared spectrum", "method": {"name": "r²SCAN+rVV10, from the harmonic vibrations at Γ and the Born charges, with the response to a field in r²SCAN", "program": "dft", "known_error": "In our tests of r²SCAN on 200 measured infrared and Raman lines of 41 crystals, half of the frequencies were within 1.6% and nine in ten within 7%, soft ones worst, but no intensity was compared with a measurement."}, "notes": ["By symmetry, the optical modes are 4A1′ + 5E″, seen in Raman spectra alone; 3A2″, seen in infrared spectra alone; 6E′, seen in both Raman and infrared spectra; and A1″ + 3A2′, seen in neither.", "Only a few kinds of bond are examined in naming a mode's motion, so it may also stretch others.", "The lines are at their harmonic, transverse frequencies. Stability away from Γ wasn't calculated. Intensities are areas, averaged over directions and for a mole of the formula as it's written. A relative one has the largest as 100, and is null where symmetry forbids the line. Brackets give the direction of the field that is absorbed. Only the main shares of the kinetic energy are given.", "The remaining notes are on the crystal's structure and ground state.", "The gap in r²SCAN+rVV10 is typically 20 to 30% too narrow, by our tests."], "structure": {"cell": {"a": 8.45, "c": 5.779}, "sites": [["K", "3f", 0.3074, 0, 0], ["K", "3g", 0.6422, 0, 0.5], ["S", "2e", 0, 0, 0.3164], ["S", "4h", "1/3", "2/3", 0.185]], "relaxed_in": "r²SCAN+rVV10", "starting_structure": "a calculated one from the Materials Project"}, "values": {"infrared_active_lines": 9, "strongest_line_cm-1": 179, "its_intensity_km_per_mol": 137, "total_intensity_km_per_mol": 380, "highest_polar_longitudinal_frequency_cm-1": 229, "lines": [{"frequency_cm-1": 83, "symmetry": "E″", "relative_intensity": null, "raman_active": true, "kinetic_energy": "K 65%, S 35%"}, {"frequency_cm-1": 94, "symmetry": "A1″", "relative_intensity": null, "raman_active": false, "kinetic_energy": "S 100%", "motion": "shifts S₂ groups"}, {"frequency_cm-1": 95, "symmetry": "E″", "relative_intensity": null, "raman_active": true, "kinetic_energy": "K 83%, S 17%"}, {"frequency_cm-1": 98, "symmetry": "A2″ (∥ c)", "relative_intensity": 1, "raman_active": false, "kinetic_energy": "S 93%", "motion": "shifts S₂ groups"}, {"frequency_cm-1": 105, "symmetry": "E′ (⊥ c)", "relative_intensity": 0, "raman_active": true, "kinetic_energy": "K 53%, S 47%"}, {"frequency_cm-1": 111, "symmetry": "E′ (⊥ c)", "relative_intensity": 1, "raman_active": true, "kinetic_energy": "K 80%, S 20%"}, {"frequency_cm-1": 114, "symmetry": "A2′", "relative_intensity": null, "raman_active": false, "kinetic_energy": "K 100%"}, {"frequency_cm-1": 116, "symmetry": "A1′", "relative_intensity": null, "raman_active": true, "kinetic_energy": "K 100%"}, {"frequency_cm-1": 124, "symmetry": "E′ (⊥ c)", "relative_intensity": 13, "raman_active": true, "kinetic_energy": "K 89%"}, {"frequency_cm-1": 129, "symmetry": "A2″ (∥ c)", "relative_intensity": 59, "raman_active": false, "kinetic_energy": "K 65%, S 35%"}, {"frequency_cm-1": 130, "symmetry": "E″", "relative_intensity": null, "raman_active": true, "kinetic_energy": "S 89%", "motion": "turns S₂ groups"}, {"frequency_cm-1": 143, "symmetry": "A2″ (∥ c)", "relative_intensity": 24, "raman_active": false, "kinetic_energy": "K 73%, S 27%"}, {"frequency_cm-1": 152, "symmetry": "E″", "relative_intensity": null, "raman_active": true, "kinetic_energy": "S 87%", "motion": "turns S₂ groups"}, {"frequency_cm-1": 159, "symmetry": "A2′", "relative_intensity": null, "raman_active": false, "kinetic_energy": "K 100%"}, {"frequency_cm-1": 160, "symmetry": "A1′", "relative_intensity": null, "raman_active": true, "kinetic_energy": "K 100%"}, {"frequency_cm-1": 160, "symmetry": "E′ (⊥ c)", "relative_intensity": 8, "raman_active": true, "kinetic_energy": "S 74%, K 26%", "motion": "shifts S₂ groups"}, {"frequency_cm-1": 165, "symmetry": "E″", "relative_intensity": null, "raman_active": true, "kinetic_energy": "S 73%, K 27%", "motion": "turns S₂ groups"}, {"frequency_cm-1": 179, "symmetry": "E′ (⊥ c)", "relative_intensity": 100, "raman_active": true, "kinetic_energy": "S 54%, K 46%"}, {"frequency_cm-1": 185, "symmetry": "E′ (⊥ c)", "relative_intensity": 70, "raman_active": true, "kinetic_energy": "S 50%, K 50%"}, {"frequency_cm-1": 460, "symmetry": "A2′", "relative_intensity": null, "raman_active": false, "kinetic_energy": "S 100%", "motion": "stretches S–S"}, {"frequency_cm-1": 461, "symmetry": "A1′", "relative_intensity": null, "raman_active": true, "kinetic_energy": "S 100%", "motion": "stretches S–S"}, {"frequency_cm-1": 483, "symmetry": "A1′", "relative_intensity": null, "raman_active": true, "kinetic_energy": "S 100%", "motion": "stretches S–S"}]}, "ground_state": {"method": "r²SCAN+rVV10", "program": "dft", "energy_above_hull_meV_per_atom": 0, "magnetic_order": "none"}, "notes_on_the_results": {"notes": ["The Born charges, as means over directions and each element's atoms, are 1.07 for K and −1.07 for S."]}, "run_times": {"this_property": ["r²SCAN+rVV10 finite-difference Γ-point phonons with their ground state (12 atoms, 80 k-points): 43 s on 16 vCPUs (AMD EPYC).", "r²SCAN DFPT permittivity and Born charges with their ground state (12 atoms, 80 k-points, further k-points of its own for the field's response): 20 s on 16 vCPUs (AMD EPYC).", "Together these used 17 vCPU-minutes."]}}